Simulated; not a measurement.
{"formula": "MgNiPd4Ga2", "space_group": "P4/mmm", "property": "electric field gradients and quadrupole couplings", "method": {"name": "r²SCAN", "program": "our DFT code", "known_error": "In our tests on 74 crystals, 83 quadrupole couplings of various elements lay typically 10% from the measured ones, and within 25% four times in five, though small ones can be far off."}, "notes": ["The gradients are for atoms at rest. Vzz is the tensor's principal value of largest size. A coupling is the size of eQVzz/h, for the isotope's tabulated quadrupole moment Q (Stone, IAEA, INDC(NDS)-0833, 2021). A site's number counts its element's sites in the structure's order.", "The gradient at Pd is what is left of large parts that cancel. In our repeats of gradients over 0.3 × 10²¹ V/m² that passed our other checks, our DFT code's and VASP's sizes differed by over a quarter at 3 of 36 sites of Pd and 12 of 55 of Pt.", "The gradient at Ni is less sure than the known error says. In our repeats of gradients over 0.3 × 10²¹ V/m² that passed our other checks, our DFT code's and VASP's sizes differed by over a quarter at 17 of 48 sites of Ni and 12 of 44 of Ir, against 4% of all others."], "caution": "Some of these results are doubtful; see the notes after them.", "structure": {"cell": {"a": 4.034, "c": 6.919}, "sites": [["Mg", "1a", 0, 0, 0], ["Ni", "1d", 0.5, 0.5, 0.5], ["Pd", "4i", 0, 0.5, 0.2566], ["Ga", "1b", 0, 0, 0.5], ["Ga", "1c", 0.5, 0.5, 0]], "relaxed_in": "r²SCAN", "starting_structure": "a calculated one from the Open Quantum Materials Database"}, "values": {"sites": {"Mg": {"Vzz_1e21_V_per_m2": -0.45, "asymmetry": 0.0, "isotope": "25Mg", "quadrupole_coupling_size_MHz": 2.18, "highest_NQR_line_MHz": 0.653}, "Ni": {"Vzz_1e21_V_per_m2": -3.67, "asymmetry": 0.0, "isotope": "61Ni", "quadrupole_coupling_size_MHz": 14.4, "highest_NQR_line_MHz": 7.18}, "Pd": {"Vzz_1e21_V_per_m2": -5.57, "asymmetry": 0.75, "isotope": "105Pd", "quadrupole_coupling_size_MHz": 88.9, "highest_NQR_line_MHz": 24.5}, "Ga1": {"Vzz_1e21_V_per_m2": -1.13, "asymmetry": 0.0, "Vzz_axis": "along c", "isotope": "69Ga", "quadrupole_coupling_size_MHz": 4.67, "highest_NQR_line_MHz": 2.34}, "Ga2": {"Vzz_1e21_V_per_m2": -3.36, "asymmetry": 0.0, "Vzz_axis": "along c", "isotope": "69Ga", "quadrupole_coupling_size_MHz": 13.9, "highest_NQR_line_MHz": 6.95}}}, "ground_state": {"method": "r²SCAN", "program": "our DFT code", "energy_above_hull_meV_per_atom": 47, "magnetic_order": "none"}, "notes_on_the_results": {"notes": ["By Löwdin's projections, Ga1's p orbital along the axis of Vzz holds 0.82 electrons, and the two across it 0.76 each on average; Ga2's p orbital along the axis of Vzz holds 0.96 electrons, and the two across it 0.87 each on average. These counts move charge from anions to cations, so they compare only between sites with like neighbours, and to about 0.03 electron. In our tests an imbalance of under 0.2 electron followed the gradient poorly.", "At Mg, Ni and Pd, a coarser mesh of k-points may change the gradient by up to a quarter, or by 0.04 × 10²¹ V/m² where it is small."]}, "run_times": {"this_property": ["Our DFT code, r²SCAN single point with electric field gradients (8 atoms, 3,468 k-points): 17 s on 16 vCPUs (AMD EPYC).", "Our DFT code, r²SCAN single point with electric field gradients (8 atoms, 1,690 k-points): 21 s on 4 vCPUs (AMD EPYC).", "Our DFT code, r²SCAN single point (8 atoms, 720 k-points): 14 s on 4 vCPUs (AMD EPYC).", "Together these used 6.9 vCPU-minutes."]}}